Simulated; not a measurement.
{"property": "adsorption energy", "adsorbate": "Ru(EtCp)2", "adsorbate_name": "bis(ethylcyclopentadienyl)ruthenium", "adsorbate_formula": "C14H18Ru", "surface": "bare W(110)", "series": ["Adsorption of compounds of Ru on bare W(110), changing the ligands", "Adsorption of Ru(EtCp)2 on the close-packed faces of bare metals, changing the metal", "Adsorption of Ru(EtCp)2 on the metals, nitrides and oxides that meet in selective deposition, changing the surface"], "definition": "The energy of the slab with one adsorbate, less those of the relaxed clean slab and the free adsorbate, so that a negative one means binding. It has no zero-point, thermal or spin–orbit term.", "method": "Plane-wave PAW DFT, with a dipole correction and Gaussian smearing of 0.2 eV, extrapolated to none. r²SCAN+rVV10 relaxed the slabs at a cutoff of 570 eV with a Γ-centred 3×3 mesh. rev-vdW-DF2 and vdW-DF2 each relaxed the lowest structure and its references again, with no search of its own (so a looser form may be lower in it) and with the slab scaled to its own lattice, at 510 eV (570 for vdW-DF2). The free adsorbate is in a box, at Γ with 0.01 eV of smearing, relaxed from a conformer that the learned potential OrbMol chose. The DFT code's cutoffs are the middle of a smooth edge, and its single points have its search for lower electronic states. The slab's runs have no spin, and that with the adsorbate was tested for a magnetic state.", "slab": "The slab was cut from the bulk crystal, with 4 atomic layers. The lowest 2 are held at the bulk's places. Its cell has 64 W, and one adsorbate on one side, which is 0.88 per nm².", "search": "The learned potential PET-MAD with D3 and another learned potential proposed poses from 240 starts and 72 further moves. DFT took a few steps in 14 trials, and went on to relax 3. The search was for the whole molecule, and didn't look for its reactions, whose products may lie much lower. A further search with PET-MAD, from 80 more starts, let the molecule's ligands slip on its metal, and DFT's trials include its best whole poses. Starts were put in contact, so a barrier may lie between the gas and a structure here.", "known_errors": "Against 16 measured energies of NH₃ and small organic molecules on Cu, Ag, Au and Pt, r²SCAN+rVV10 failed our check. It missed them by 0.22 eV on average (31% of their mean), always binding too strongly, and changes between like cases by 0.22 eV (42%). The other methods' errors in the energies were 11% in rev-vdW-DF2, 34% in vdW-DF2 and 55% in RPBE (4 cases). None of those adsorbates had Ru. Against the RPA on its own structures, on Cu, Ru, Mo and TiN, r²SCAN+rVV10 bound molecules more strongly by 0.42 eV on average (44%, in 38 cases), and atoms and radicals by 0.45 eV (12%, in 17). rev-vdW-DF2 did so by 21% and 13%. In 70 random cases, two searches that were at least as thorough as this one differed by over 0.05 eV in five (by up to 1.2 eV, or about 50%), and in a sixth only one of them found a minimum with the molecule whole. So a lower structure is missed in a few per cent or more. In 25 cases, 1.3 to 2 times the area moved the energy by 0.02 eV on average (1%), and 0.19 at most. On ten metallic faces two more held layers moved CO's and O's energies by 0.06 eV on average (2%), and by 0.13 at most.", "notes": ["A ligand has slipped or loosened, so that 6 of the molecule's 10 Ru–C bonds are still near a normal length."], "doubts": ["Some of these results are doubtful; see the notes after them."], "adsorption_energy_eV": {"r²SCAN+rVV10": -4.47, "rev-vdW-DF2": -3.94, "vdW-DF2": -2.09}, "agreement": "The 3 functionals agree on the sign. They span 2.38 eV, or 53% of r²SCAN+rVV10's value.", "in_r²SCAN+rVV10": {"geometry": {"about": "A bond here is a distance within 0.4 Å of the sum of two covalent radii, or 0.3 Å with H.", "binding": "Its Ru is bonded to 4 W of the surface; 3 of its C are each bonded to 1 W of the surface; 1 of its C is bonded to 3 W of the surface; 1 of its C is bonded to 2 W of the surface. Within the adsorbate 4 Ru–C bonds opened.", "bonds_to_the_surface": {"adsorbate Ru (which had bonds to 10 C) to surface W": {"ang": [2.52, 2.57, 2.94, 3.04], "bond_index_ICOBI": [0.65, 0.62, 0.34, 0.29]}, "adsorbate C (which had bonds to 2 C, 1 H and 1 Ru) to surface W": {"ang": [2.1, 2.26, 2.39, 2.41, 2.42, 2.47, 2.48], "bond_index_ICOBI": [0.56, 0.36, 0.3, 0.25, 0.25, 0.25, 0.21]}, "adsorbate C (which had bonds to 3 C and 1 Ru) to surface W": {"ang": [2.2], "bond_index_ICOBI": [0.55]}}, "height_of_its_lowest_C_over_the_outermost_W_ang": 1.8, "its_most_changed_bonds_free_and_adsorbed_ang": {"Ru–C": [[2.177, 4.641], [2.181, 4.63], [2.188, 3.455], [2.18, 3.379]], "C–C": [[1.428, 1.556], [1.433, 1.535], [1.432, 1.498], [1.427, 1.483]], "C–H": [[1.079, 1.112], [1.091, 1.108], [1.079, 1.092], [1.08, 1.091]]}, "largest_move_in_the_slab_but_for_H_ang": {"W": 0.14}, "shortest_distance_to_its_periodic_images_ang": 3.43}, "parts_of_the_energy_eV": {"straining_the_slab": 0.37, "straining_the_adsorbate": 7.99, "between_its_periodic_images_without_the_slab": -0.05, "joining_the_two_in_those_shapes": -12.78}, "rVV10's_term_within_the_whole_eV": -1.42, "bader_charges_e": {"net_on_the_adsorbate's_atoms": -1.74, "at_its_closest_bonds_before_and_after": {"adsorbate C (which had bonds to 3 C and 1 Ru)": [-0.1, -0.23], "adsorbate Ru (which had bonds to 10 C)": [0.66, -0.03], "adsorbate C (which had bonds to 2 C, 1 H and 1 Ru)": [-0.11, -0.25], "surface W": [-0.06, 0.42]}}, "dipole_of_the_free_adsorbate_debye": 0.55, "work_function_clean_and_covered_eV": [4.99, 3.52], "d_band_centre_of_the_clean_site_from_the_fermi_level_eV": {"W": 0.0}, "other_relaxed_structures": [{"binding": "Its Ru is bonded to 3 W of the surface; 3 of its C are each bonded to 1 W of the surface; 1 of its C is bonded to 3 W of the surface; 1 of its C is bonded to 2 W of the surface; 3 of its H are each bonded to 1 W of the surface. Within the adsorbate 3 Ru–C bonds opened.", "closest_bonds": ["adsorbate Ru (which had bonds to 10 C) to surface W, 2.50 Å", "adsorbate Ru (which had bonds to 10 C) to surface W, 2.69 Å"], "energy_from_the_same_zero_eV": -3.7}, {"binding": "It is split into C14H17Ru (bonded to the surface's W) and H (bonded to the surface's W). Within the adsorbate 2 Ru–C and 1 C–H bonds opened.", "energy_from_the_same_zero_eV": -3.64}], "structure": {"about": "In Å, from the slab's nearest atom, with z along the outward normal.", "cell_ang": [[10.951, 0.0, 0.0], [-3.65, 10.325, 0.0], [0.0, 0.0, 31.0]], "adsorbate": ["Ru -2.75 -3.93 2.00", "C -1.75 -1.88 2.22", "C -2.42 -0.50 2.15", "C -3.43 -0.14 3.23", "C -4.84 -0.68 3.07", "C -1.29 0.47 1.99", "C 0.01 -0.21 2.09", "C -0.29 -1.62 1.76", "H -1.68 -2.21 3.26", "H -3.02 -0.48 4.19", "H -3.48 0.96 3.30", "H -5.39 -0.10 2.31", "H -5.42 -0.55 3.99", "H -4.85 -1.73 2.79", "H -1.39 1.48 2.40", "H 0.77 0.08 2.80", "H 0.45 -2.35 2.15", "C -3.38 -3.85 4.20", "C -4.33 -4.67 3.55", "C -5.81 -4.50 3.53", "C -6.55 -5.68 4.17", "C -3.60 -5.78 2.99", "C -2.22 -5.64 3.34", "C -2.08 -4.45 4.09", "H -3.61 -2.92 4.71", "H -6.07 -3.57 4.04", "H -6.16 -4.38 2.50", "H -6.25 -5.82 5.21", "H -6.34 -6.60 3.63", "H -7.63 -5.51 4.13", "H -4.05 -6.63 2.50", "H -1.44 -6.34 3.09", "H -1.16 -4.06 4.49"], "nearest_atoms_of_the_slab": ["W 0.00 0.00 0.00", "W -2.76 0.06 0.04", "W -1.83 -2.58 0.07", "W 0.93 -2.60 -0.06", "W -5.50 -0.04 -0.05", "W -3.70 -5.20 -0.02", "W -6.43 -5.19 -0.08", "W -0.96 2.60 -0.08", "W -0.95 -5.15 0.00", "W -4.59 -2.62 -0.04", "W -2.76 -7.76 -0.09", "W -5.50 -7.76 -0.12", "W -7.33 -2.61 -0.08", "W 2.74 -0.02 -0.08", "W -3.70 2.61 -0.08", "W 1.76 -5.17 -0.06"]}}, "as_the_other_functionals_relaxed_it": {"rev-vdW-DF2": {"lattice_longer_by_percent": 0.3, "bond_from_its_Ru_to_W_ang": 2.54}, "vdW-DF2": {"lattice_longer_by_percent": 2.7, "binding": "Its Ru is bonded to 4 W of the surface; 4 of its C are each bonded to 1 W of the surface; 1 of its C is bonded to 3 W of the surface. Within the adsorbate 4 Ru–C bonds opened.", "bond_from_its_Ru_to_W_ang": 2.59}}, "orbital_levels_from_the_vacuum_eV": {"about": "An empty level within 1.2 eV of the vacuum is left out.", "r²SCAN+rVV10": {"free_adsorbate": {"highest_filled": -4.68}}}, "notes_on_the_results": {"doubts": ["It counts as whole, but has 4 Ru–C bonds stretched by over 18%, and so has gone part of the way to a reaction."]}, "runs_below": "They are those on the slab with its adsorbate, and any that ran out of memory. The references' had like inputs, and are left out with their warnings. The first steps were stopped after six on purpose, which the DFT code can call a failure.", "run_times": ["run in the DFT code that needed more memory, 2 runs: 72 to 139 s each on 8 vCPUs (AMD EPYC, Intel Xeon).", "relaxations with a learned potential, and not DFT, 2 runs (97 atoms): 1 to 51 s each on one shared H100.", "anneals by molecular dynamics, and relaxations with a learned potential, and not DFT (97 atoms): 50 s on one shared H100.", "search for poses with the learned potential PET-MAD-S 1.6.0 and D3, 2 runs (97 atoms): 1,182 to 1,490 s each on 16 vCPUs (AMD EPYC).", "r²SCAN+rVV10 first steps from several poses in the DFT code, 4 runs (97 atoms): 784 to 2,631 s each on 8 vCPUs (AMD EPYC, Intel Xeon).", "r²SCAN+rVV10 relaxation, 4 runs (97 atoms): 863 to 2,027 s each on 8 vCPUs (AMD EPYC).", "r²SCAN+rVV10 single point (97 atoms): 539 s on 32 vCPUs (AMD EPYC).", "r²SCAN+rVV10 single point, 2 runs (97 atoms): 318 to 377 s each on 16 vCPUs (AMD EPYC).", "rev-vdW-DF2 relaxation (97 atoms): 1,274 s on 8 vCPUs (AMD EPYC).", "rev-vdW-DF2 single point (97 atoms): 72 s on 16 vCPUs (AMD EPYC).", "vdW-DF2 relaxation (97 atoms): 1,028 s on 16 vCPUs (AMD EPYC).", "vdW-DF2 single point (97 atoms): 81 s on 16 vCPUs (AMD EPYC)."]}